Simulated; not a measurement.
{"formula": "Y4Ga3Si", "space_group": "Pmm2", "property": "plasma frequency and Fermi velocity", "method": {"name": "r²SCAN", "program": "The DFT code and BoltzTraP2 26.3.1", "known_error": "In our tests on 28 metals, its plasma frequencies missed the measured ones by 13% in the median and were mostly too high, most of all in the magnets Fe and FeSn, at 1.7 and 2.6 times the measured."}, "notes": ["BoltzTraP2 interpolated the bands from 3344 irreducible k-points. The sums over the Fermi surface are at 300 K, without spin–orbit coupling. The plasma frequency is Drude's, unscreened. All electrons are taken to have one mean free path λ, which isn't calculated. Correlations that make electrons heavier are left out.", "These are the figures of the magnetic order that is given, and can change much with that order."], "caution": "The crystal's structure or ground state is in some doubt; see the notes after the results.", "structure": {"cell": {"a": 4.006, "b": 4.317, "c": 10.792}, "sites": [["Y", "1a", 0, 0, 0], ["Y", "1b", 0, 0.5, 0.5004], ["Y", "1c", 0.5, 0, 0.2781], ["Y", "1d", 0.5, 0.5, 0.782], ["Ga", "1a", 0, 0, 0.7156], ["Ga", "1b", 0, 0.5, 0.2125], ["Ga", "1c", 0.5, 0, 0.5656], ["Si", "1d", 0.5, 0.5, 0.0667]], "relaxed_in": "r²SCAN", "starting_structure": "a calculated one from the Alexandria database"}, "values": {"plasma_frequency_eV": 2.89, "rms_fermi_velocity_1e5_m_per_s": 3.84, "resistivity_times_mean_free_path_1e-16_ohm_m2": 24.3, "lowest_plasma_frequency_eV": 2.01, "highest_plasma_frequency_eV": 3.91, "resistivity_times_mean_free_path_along_best_axis_1e-16_ohm_m2": 13.9, "resistivity_times_mean_free_path_along_worst_axis_1e-16_ohm_m2": 49.2, "spin_polarisation_of_current_percent": 42}, "ground_state": {"method": "r²SCAN", "program": "dft", "energy_above_hull_meV_per_atom": 2, "magnetic_order": "ferromagnetic", "kind_of_order_is_decided_in_this_method": false}, "notes_on_the_results": {"notes": ["The plasma frequency is 3.91 eV along a, 2.41 along b and 2.01 along c, with a root mean square of 2.89.", "The resistivity times λ is 13.9 × 10⁻¹⁶ Ω m² along a, 32.4 along b and 49.2 along c, with a harmonic mean of 24.3.", "The mean plasma frequency is 2.44 eV for the majority spin and 1.57 eV for the minority spin, which add in squares. In these sums the two spins have 0.27 and 0.23 states per eV and atom, with root-mean-square velocities of 4.39 and 3.06 × 10⁵ m/s. With one relaxation time, the current's spin polarisation is 42%, in favour of the majority spin.", "The remaining notes are on the crystal's structure and ground state.", "The magnetic order is undecided, since the lowest states are too close to rank with confidence. DFT often gives a metal weak moments that the real one lacks, so this one's may not be real."]}, "run_times": {"this_property": ["r²SCAN single point with band energies, 11 runs (8 atoms, 486 k-points, spin-polarised): from 28 s (bands at 82 k-points) to 1.8 min (bands at 1,308 k-points) on 16 vCPUs (AMD EPYC), summing to 10 min.", "BoltzTraP2, band interpolation and Boltzmann transport, 4 runs (8 atoms, 13 bands): from 4 s (82 irreducible k-points) to 15 s (1,308 irreducible k-points) on 4 vCPUs (AMD EPYC), summing to 29 s.", "BoltzTraP2, band interpolation and Boltzmann transport (8 atoms, 13 bands, 3,344 irreducible k-points): 49 s on 32 vCPUs (AMD EPYC).", "Together these used 3.1 vCPU-hours."]}}